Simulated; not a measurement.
{"formula": "ZrPdZn", "space_group": "Immm", "property": "relaxed structure and formation energy", "method": {"name": "r²SCAN", "program": "our DFT code", "known_error": "On alloys and other crystals with few anions or none in our tests, it missed measured formation enthalpies by 0.05 eV per atom and volumes by 1.5% on average. Its competing phases and elements may have used any of our builds. Put on one zero, their energies agreed within 0.13 meV per atom in nine of ten, but about one magnetic run in fifty ended in another state."}, "notes": ["A learned potential took the relaxation's first steps, and DFT finished it. No distortion of lower symmetry was looked for, except any that an order of spins or orbitals brings, so the crystal may be unstable against one.", "The hull is built from a list of measured and predicted phases of these elements, in the same method. Most of those were relaxed by a learned potential and then loosely by DFT, which in a few left the potential's cell as it was.", "In our tests the cohesive energies of 22 transition metals missed by 0.4 eV per atom on average, and a compound carries its elements' errors in proportion.", "The states at the Fermi level are averaged over about 0.1 eV.", "The formation energy is relative to ω-Zr (lower in r²SCAN than its usual form), fcc Pd (ferromagnetic in r²SCAN, unlike the real metal; the moments lower that metal by about 10 meV per Pd atom) and hcp Zn."], "values": {"formation_energy_eV_per_atom": -0.576, "energy_above_hull_meV_per_atom": 24, "cohesive_energy_eV_per_atom": 4.33, "band_gap_eV": 0.0, "states_at_fermi_level_per_eV_per_atom": 0.56, "unenhanced_sommerfeld_coefficient_mJ_per_K2_per_mol_of_atoms": 1.32, "density_g_per_cm3": 8.76, "volume_Å3_per_atom": 16.62, "magnetic_order": "none", "dimensions_of_bonding": 3, "is_polar": false, "nearest_neighbours_Å": {"Zn–Zn": 2.58, "Pd–Zn": 2.59, "Zr–Zr": 2.76}, "neighbours": {"Zr": "2 Zr at 2.76 and 2.85 Å, 6 Pd (2 at 2.95 and 4 at 2.97 Å) and 6 Zn (4 at 2.95 and 2 at 3.01 Å)", "Pd": "4 Zn (2 at 2.59 and 2 at 2.81 Å), 1 Pd at 2.76 Å and 6 Zr (2 at 2.95 and 4 at 2.97 Å)", "Zn": "1 Zn at 2.58 Å, 4 Pd (2 at 2.59 and 2 at 2.81 Å) and 6 Zr (4 at 2.95 and 2 at 3.01 Å)"}, "lowest_mixture_of_other_formulas": [{"formula": "Zr2Pd3Zn", "space_group": "P4mm", "share_of_atoms": 0.667, "formation_energy_eV_per_atom": -0.705, "structure_is_from": "OQMD"}, {"formula": "ZrZn2", "space_group": "Fd-3m", "share_of_atoms": 0.333, "formation_energy_eV_per_atom": -0.374, "structure_is_from": "the Materials Project"}], "energy_above_that_mixture_meV_per_atom": 19}, "structure": {"cell": {"a": 4.483, "b": 5.614, "c": 7.925}, "sites": [["Zr", "4g", 0, 0.2543, 0], ["Pd", "4i", 0, 0, 0.326], ["Zn", "4j", 0.5, 0, 0.1625]], "relaxed_in": "r²SCAN", "before_relaxation": {"source": "a calculated one from the Alexandria database", "space_group": "Immm", "cell": {"a": 4.523, "b": 5.642, "c": 8.01}, "sites": [["Zr", "4g", 0, 0.2531, 0], ["Pd", "4i", 0, 0, 0.3265], ["Zn", "4j", 0.5, 0, 0.1628]]}}, "repeats": [{"of": "relaxation and ground state", "report": ["VASP relaxed ZrPdZn again in r²SCAN, from our DFT code's structure but with its own starting spins, with VASP's own PAW files and energies of the elements. Our DFT code's values are in brackets.", "It has space group Immm, with a = 4.491 Å (4.483 Å), b = 5.605 Å (5.614 Å), c = 7.927 Å (7.925 Å), and no atom shifted by more than 0.002 Å within the cell.", "Formation energy: −0.577 eV per atom (−0.576).", "Volume: 16.63 Å³ per atom (16.62).", "Gap: 0.00 eV (0.00)."], "run_times": {"this_calculation": ["The learned potential PET-OMat, finite-difference Hessian to precondition DFT's relaxation (6 atoms): 9 s on 4 vCPUs (AMD EPYC)."]}}], "notes_on_the_results": {"notes": ["The crystal lies 24 meV per atom above another structure of this formula, one from our own calculations in space group P-62m. That structure has a formation energy of −0.600 eV per atom and 17.2 Å³ per atom, and is listed with 9 atoms in its primitive cell. On its own mesh of k-points, that structure's gap is zero in r²SCAN.", "No lower state came from starting with parallel or opposed spins."]}, "run_times": {"relaxation_and_ground_state": ["The learned potential PET-MAD, first guess at the structure, which DFT may not use (6 atoms): 9 s on 4 vCPUs (AMD EPYC).", "Our DFT code, r²SCAN single point, 9 runs: from 11 s (6 atoms, 384 k-points, light settings) to 42 s (12 atoms, 192 k-points, spin-polarised, light settings) on 4 vCPUs (Intel Xeon), summing to 3.6 min.", "Our DFT code, r²SCAN single point, 2 runs (12 atoms, 192 k-points, spin-polarised, light settings): 20 to 21 s each on 16 vCPUs (Intel Xeon).", "Our DFT code, r²SCAN relaxation, 2 runs (6 atoms): 5 s (500 k-points, 6 steps) and 14 s (1,152 k-points, 5 steps) on 16 vCPUs.", "Our DFT code, r²SCAN single point with band energies (6 atoms, 576 k-points, bands at 348 k-points): 12 s on 16 vCPUs (Intel Xeon).", "Together these used 34 vCPU-minutes."]}}